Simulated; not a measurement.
{"formula": "Pb2MnO4", "space_group": "P-42_1c", "property": "relaxed structure and ground state", "method": {"name": "vdW-DF2", "program": "VASP 6.6.1", "in_general": "The crystal is relaxed with density functional theory in VASP, a plane-wave PAW code, using vdW-DF2, a nonlocal van der Waals functional, with spin. DFT starts from a learned potential's guess (PET-MAD or PET-OMat) where that lies near the starting structure, and from the starting structure too where the guess goes far. A few collinear magnetic orders are tried wherever a moment survives, and the relaxation keeps the starting symmetry unless such an order lowers it. All this is at 0 K, for perfectly ordered crystals, without zero-point energy, spin–orbit coupling or a Hubbard U. VASP gives the energies, forces and stresses, and our own optimiser moves the atoms and the cell, with the stress corrected for the finite cutoff.", "caveats": ["Spin–orbit coupling, which is left out, may narrow this gap. In our tests on 186 insulators with lead, pooled over methods from PBE and r²SCAN to hybrids and G₀W₀, it took 0.3 eV off the gap in the median, and up to 1.4.", "This functional's exchange is a GGA's, which makes a magnetic insulator's gap far too narrow, or closes it. In our test rev-vdW-DF2 gave NiCl₂ 1.0 eV, where HSE06 gave 4.2."]}, "notes": ["This functional's exchange is a GGA's, which makes a magnetic insulator's gap far too narrow, or closes it. In our test rev-vdW-DF2 gave NiCl₂ 1.0 eV, where HSE06 gave 4.2."], "structure": {"cell": {"a": 13.315, "c": 5.313}, "sites": [["Pb", "8e", 0.0035, 0.3277, 0.208], ["Pb", "8e", 0.0787, 0.1265, 0.754], ["Mn", "8e", 0.194, 0.7713, 0.7633], ["O", "8e", 0.0599, 0.7736, 0.8971], ["O", "8e", 0.0885, 0.1859, 0.3399], ["O", "8e", 0.1441, 0.7193, 0.4396], ["O", "8e", 0.1778, 0.2565, 0.9257]], "relaxed_in": "vdW-DF2", "starting_structure": "a measured one from the Crystallography Open Database", "before_relaxation": {"space_group": "P-42_1c", "cell": {"a": 12.773, "c": 5.142}, "sites": [["Pb", "8e", 0.007, 0.3308, 0.2039], ["Pb", "8e", 0.0776, 0.1221, 0.7563], ["Mn", "8e", 0.1959, 0.7719, 0.7633], ["O", "8e", 0.055, 0.772, 0.928], ["O", "8e", 0.082, 0.186, 0.38], ["O", "8e", 0.138, 0.713, 0.445], ["O", "8e", 0.165, 0.251, 0.945]]}}, "values": {"volume_Å3_per_atom": 16.82, "density_g_per_cm3": 7.52, "formation_energy_eV_per_atom": -1.662, "band_gap_eV": 1.45, "least_direct_gap_eV": 1.5, "magnetic_order": "antiferromagnetic", "net_spin_moment_μB_per_formula_unit": 0.0, "largest_atomic_spin_moment_μB": 2.38}, "measured": ["Measured at an unlisted temperature: a = 12.773 Å and c = 5.142 Å (Teichert and Müller-Buschbaum, Zeitschrift für anorganische und allgemeine Chemie, 1991; COD 2002499). The relaxed volume is 12.3% larger. In the measured cell, the relaxed fractional coordinates put every atom within 0.23 Å of its measured place."], "notes_on_the_results": {"notes": ["Relaxed Pb₂MnO₄: space group P-42_1c, 56 atoms in the primitive cell, 16.82 Å³ per atom, 7.52 g/cm³", "Neighbours: Pb1 has 4 O (3 at 2.29 to 2.40 and 1 at 2.92 Å) [PbO₃ trigonal pyramid; 2 more O at 3.31 to 3.40 Å]. Pb2 has 5 O (3 at 2.34 to 2.40 and 2 at 2.84 to 2.89 Å) [2 more O at 3.21 to 3.24 Å]. Mn has 6 O at 1.92 to 1.99 Å [MnO₆ octahedron, angles 79 to 100°]. O1 has 1 Mn at 1.92 Å and 3 Pb (1 at 2.29, 1 at 2.40 and 1 at 2.84 Å). O2 has 1 Mn at 1.95 Å and 2 Pb at 2.31 and 2.34 Å. O3 and O4 have 2 Mn at 1.96 to 1.99 Å (100 to 101° apart) and 2 Pb (1 at 2.36 to 2.40 and 1 at 2.89 to 2.92 Å). The shortest Mn–Mn distance is 3.03 Å, Pb–Mn 3.37 Å and Pb–Pb 3.74 Å.", "DFT ends in this structure both from the starting structure and from a learned potential's guess.", "Formation energy: −1.662 eV per atom, from fcc Pb (space group Fm-3m), antiferromagnetic γ-Mn (space group I4/mmm, not its usual form) and O₂ molecules.", "Magnetism: antiferromagnetic, with no net moment. Spins are opposed in all of the Mn–Mn pairs at 3.03 Å. The spins form alternating (001) layers, 2.7 Å apart. The moments within atomic spheres, whose radii are about 0.4 of each atom's shortest bond and so grow with it, are Mn ±2.38, O1 ±0.03 μB. A doubled cell would be over our limit of 80 atoms, so spins that are one cell apart were parallel in every start.", "This is the lowest state found from five collinear starts. On the structure relaxed from parallel spins, rougher runs with fewer k-points give the states these energies in meV per Mn, by the share of Mn–Mn pairs that are opposed: this order (all at 3.03 Å and all at 6.18 Å), −16.5; all at 3.03 Å and none at 6.18 Å, −13.6; none at 3.03 Å and all at 6.18 Å, −5.0; parallel, 0. With each relaxed and with the full k-points, this state lies 17.8 meV per Mn below parallel spins. The list leaves out the state without moments, which lies at +1388.", "Band gap (vdW-DF2): 1.45 eV, indirect, from Γ to a point near k = (0.01, 0.01, 0.39). The least direct gap is 1.50 eV, at a point near k = (0, 0, 0.37). Spin–orbit coupling, which is left out, may narrow this gap. In our tests on 186 insulators with lead, pooled over methods from PBE and r²SCAN to hybrids and G₀W₀, it took 0.3 eV off the gap in the median, and up to 1.4. Here k is in the reciprocal axes of the conventional cell."]}, "run_times": {"this_calculation": ["The learned potential PET-OMat, first guess at the structure, which DFT may not use (56 atoms): 12 s on 4 vCPUs (AMD EPYC).", "VASP, vdW-DF2 single point, 9 runs (56 atoms): from 7.0 min (6 k-points, light settings) to 33 min (24 k-points, spin-polarised) on 32 vCPUs (AMD EPYC), summing to 2.1 h.", "The learned potential PET-OMat, finite-difference Hessian to precondition DFT's relaxation, 3 runs (56 atoms): 15 to 25 s each on 4 vCPUs (AMD EPYC), summing to 64 s.", "VASP, vdW-DF2 relaxation, 3 runs (56 atoms, 6 k-points, spin-polarised): from 28 min (3 steps) to 1.9 h (9 steps) on 32 vCPUs (AMD EPYC), summing to 3.9 h.", "VASP, vdW-DF2 single point with band energies (56 atoms, 24 k-points, bands at 110 k-points, spin-polarised): 5.6 h on 32 vCPUs (AMD EPYC).", "Together these used 368 vCPU-hours."]}}